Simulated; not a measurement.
{"formula": "Rb3BiF7", "space_group": "Cm", "property": "relaxed structure and formation energy", "method": {"name": "r²SCAN", "program": "dft", "known_error": "On oxides and halides in our tests, it missed measured formation enthalpies by 0.07 eV per atom and volumes by 1% on average. Its competing phases and elements may have used any of our builds. Put on one zero, their energies agreed within 0.13 meV per atom in nine of ten, but about one magnetic run in fifty ended in another state."}, "notes": ["A learned potential took the relaxation's first steps, and DFT finished it. No distortion of lower symmetry was looked for, except any that an order of spins or orbitals brings, so the crystal may be unstable against one.", "The values with spin–orbit coupling rest on a further run, with no atom moved and the spins started along c. All the others leave it out. In our tests on four compounds of Pb, formation energies lay 0.12 eV per atom below measured enthalpies on average without the coupling, and 0.03 below with it.", "Without spin–orbit coupling, which lowers free atoms of Tl, Pb, Bi and Po, the cohesive energy is too high.", "A label such as Rb1 counts that element's sites, in the structure's order.", "The formation energy is relative to bcc Rb, rhombohedral Bi and F₂ molecules.", "Our list of phases has no other structure of this formula, so none was compared.", "Its gap is called direct or indirect in the zone of the magnetic cell, which is twice as large as the crystal's primitive cell and folds its bands.", "r²SCAN can choose the wrong magnetic order, or give one to a crystal that really has none."], "caution": "Some of these results are doubtful; see the notes after them.", "values": {"formation_energy_eV_per_atom": -2.677, "energy_above_hull_meV_per_atom": 43, "cohesive_energy_eV_per_atom": 3.65, "band_gap_eV": 0.55, "gap_is_direct": false, "least_direct_gap_eV": 0.63, "density_g_per_cm3": 4.41, "volume_Å3_per_atom": 20.46, "magnetic_order": "antiferromagnetic", "kind_of_order_is_decided_in_this_method": true, "net_moment_μB_per_formula_unit": 0.0, "formation_energy_with_spin_orbit_eV_per_atom": -2.625, "band_gap_with_spin_orbit_eV": 0.55, "dimensions_of_bonding": 3, "is_polar": true, "nearest_neighbours_Å": {"Bi–F": 2.17, "Rb–F": 2.7}, "neighbours": {"Rb1": "7 F (5 at 2.70 to 2.88 and 2 at 3.23 Å)", "Rb2": "7 F at 2.73 to 2.99 Å", "Bi": "7 F at 2.17 to 2.28 Å [distorted BiF₇ pentagonal bipyramid]", "F1, F2, F3 and F4": "1 Bi at 2.17 to 2.28 Å and 3 Rb at 2.70 to 2.99 Å", "F5": "1 Bi at 2.18 Å and 3 Rb (1 at 2.80, 1 at 2.87 and 1 at 3.23 Å)"}, "shortest_distances_of_other_pairs_Å": {"Rb–Rb": 3.88, "Rb–Bi": 3.99}, "lowest_mixture_of_other_formulas": [{"formula": "Rb3BiF8", "space_group": "P6_3mc", "share_of_atoms": 0.545, "formation_energy_eV_per_atom": -2.624, "structure_is_by_analogy": true}, {"formula": "Rb2BiF5", "space_group": "Pnma", "share_of_atoms": 0.364, "formation_energy_eV_per_atom": -2.826, "structure_is_from": "Alexandria"}, {"formula": "RbF", "space_group": "Fm-3m", "share_of_atoms": 0.091, "formation_energy_eV_per_atom": -2.87, "structure_is_from": "the Materials Project"}], "energy_above_that_mixture_meV_per_atom": 43}, "structure": {"cell": {"a": 9.292, "b": 8.77, "c": 7.034, "beta": 128.25}, "sites": [["Rb", "2a", 0, 0, 0], ["Rb", "4b", 0.0072, 0.2675, 0.5673], ["Bi", "2a", 0.5493, 0, 0.116], ["F", "2a", 0.3722, 0, 0.219], ["F", "2a", 0.6937, 0, 0.964], ["F", "2a", 0.8274, 0, 0.4901], ["F", "4b", 0.1156, 0.2658, 0.2656], ["F", "4b", 0.3629, 0.154, 0.8165]], "relaxed_in": "r²SCAN", "before_relaxation": {"source": "a calculated one from the Alexandria database", "space_group": "Cm", "cell": {"a": 9.389, "b": 9.011, "c": 7.106, "beta": 128.05}, "sites": [["Rb", "2a", 0, 0, 0], ["Rb", "4b", 0.0018, 0.2658, 0.5561], ["Bi", "2a", 0.5444, 0, 0.1047], ["F", "2a", 0.3723, 0, 0.218], ["F", "2a", 0.6891, 0, 0.9511], ["F", "2a", 0.8239, 0, 0.4768], ["F", "4b", 0.1114, 0.2677, 0.2526], ["F", "4b", 0.3555, 0.1516, 0.8044]]}}, "notes_on_the_results": {"notes": ["The hull is built from a list of measured and predicted phases of these elements, in the same method. Most of those were relaxed by a learned potential and then loosely by DFT, which in a few left the potential's cell as it was. Unlike the crystal, the competing phases and elements weren't searched for opposed orders of spins that no one atom holds, which could lower some of them.", "The relaxed crystal is itself among the listed phases, one from Alexandria.", "Each spin is spread over several atoms or lies between them. The spin density's absolute value adds up to 1.09 μB per formula unit, and the moments within atomic spheres, without their signs, to 0.87. The state that counts as parallel spins has a net moment of 1.00 μB per formula unit.", "Spin–orbit coupling changes the gap by at most a third, and on average narrows the direct gaps by under a third of the least one, so the bands are taken not to be inverted by it.", "Where a spin is spread over several atoms, as here, the gap in r²SCAN was typically about half of HSE06's in our tests.", "By the formula's charges, its Bi has a partly filled s shell, so in the real crystal those ions may split into two valences, and have no moments. In our tests the lowest forms of BaBiO₃, SrBiO₃ and BiO₂ had two Bi sites and no moments."]}, "run_times": {"relaxation_and_ground_state": ["The learned potential PET-MAD, first guess at the structure, which DFT may not use (11 atoms): 16 s on 4 vCPUs (AMD EPYC).", "r²SCAN single point, 4 runs (11 atoms): from 7 s (60 k-points, light settings) to 13 s (4×4×4 k-mesh, spin-polarised, light settings) on 4 vCPUs (AMD EPYC), summing to 43 s.", "r²SCAN single point, 7 runs: from 6 s (22 atoms, 30 k-points, spin-polarised, light settings) to 12 s (22 atoms, 32 k-points, spin-polarised, light settings) on 16 vCPUs, summing to 64 s.", "r²SCAN relaxation (11 atoms, 80 k-points, spin-polarised, 5 steps): 11 s on 16 vCPUs (AMD EPYC).", "r²SCAN single point, 19 runs (spin-polarised): from 13 s (11 atoms, 32 k-points, light settings) to 4.2 min (22 atoms, 108 k-points) on 4 vCPUs (Intel Xeon), summing to 27 min.", "r²SCAN single point with band energies (22 atoms, 90 k-points, bands at 110 k-points, spin-polarised): 1.8 min on 16 vCPUs (Intel Xeon).", "r²SCAN single point with band energies, 2 runs (22 atoms, spin-polarised): 2.2 min (36 k-points, bands at 13 k-points) and 4.4 min (90 k-points, bands at 62 k-points) on 4 vCPUs (Intel Xeon).", "r²SCAN+SOC single point with band energies (22 atoms, 36 k-points, bands at 13 k-points): 10 min on 4 vCPUs (Intel Xeon).", "r²SCAN+SOC single point with band energies (22 atoms, 36 k-points, with a search for the band edges over many further k-points): 74 min on 16 vCPUs (Intel Xeon).", "Together these used 23 vCPU-hours."]}}